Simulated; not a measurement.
{"step": "Co(acac)2* → Co(acac)* + acac*", "covered_by": "Si*, 24 in the cell, or 16.1 a nm²", "abbreviations": {"acac": "acetylacetonate, C5H7O2"}, "face": "CoSi₂(111)", "about": "Part of a network of reactions for the thermal atomic layer deposition of CoSi2 on itself. The slab was cut from the crystal at rev-vdW-DF2's lattice (a = 5.349 Å), and is 10.7 Å thick, with its lowest 50% of atoms held and Si outermost. In rev-vdW-DF2 it had the lowest surface energy of 18 endings of 9 low-index faces that aren't polar, each in its smallest cell, at chemical potentials midway between those of the film's equilibria with its two neighbouring solids. In rev-vdW-DF2's tests of this slab with Cl, CO and an adatom, a finer k-mesh than the energies' moved an energy of adsorption by up to 0.02 eV (1.6%), a wider cell (where the site was the same) by 0.01 eV (1.2%), and more held layers by 0.09 eV (7.5%), where the percentages are of those energies' mean size.", "method": "Plane-wave PAW DFT in our DFT code. rev-vdW-DF2 made the structures and vibrations, from starts that learned potentials proposed, and r²SCAN+rVV10, optB88-vdW and RPBE are single points on those structures. optB88-vdW is close kin to rev-vdW-DF2, so their agreement shows little. RPBE has no dispersion, so it binds large fragments too weakly, to the slab and to each other. A star marks what is adsorbed. Energies are electronic, with no zero-point energy unless they say so. PET-MAD ran with D3 dispersion. The slab is Co48Si96, with its lowest 72 atoms held, in a cell of 1.49 nm² by 32.5 Å, with a dipole correction. Its k-mesh is 2×2 shifted for structures and 3×3 shifted for energies, which are extrapolated from a Gaussian smearing of 0.2 eV. Each energy had a search for lower electronic states. rev-vdW-DF2's also tested for a magnet, and the other methods have spin only where it found one. In a bond or a structure the slab's atoms are marked (s) and the layer's (l), and z is from the slab's highest atom under the layer alone. Atoms count as bonded within 1.22 times the sum of their covalent radii plus 0.1 Å, and hollows of different stacking aren't told apart. Wavenumbers are with the slab held still, so by the reduced mass the stretch of a bond to one of its atoms is too low, by up to about half where that atom is much the lighter. The layer is held still too, so the stretch of a heavy atom's bond to one of its light atoms can be several times too low. The layer serves as the surface. Its atoms stay near their places in the lowest arrangement found in which all touch the slab, and none of the slab's moves by over about 1.8 Å. Each energy is taken against that layer alone. Whatever the equation names is added to the whole layer. Whether such a layer would form, or last at a process's temperature, isn't tested here. Each reactant and product is at its lowest found, in a cell of its own with the whole layer.", "the_layer_alone_in_rev-vdW-DF2": {"copies_by_their_bonds": {"Si to 1 Si": 12, "Si to 1 Co and 3 Si": 12}, "contacts_of_bonding_length_between_copies": {"Si–Si": 36}}, "search": "The learned potential PET-MAD began 64 scans, and refined the lowest. DFT tried 2 of its lowest paths, and a lower one may exist. Moves between sites are taken to be faster than the step.", "known_errors": ["Against 15 barriers of small molecules on Ru, Rh, Ir and NiAl, derived from measurements (three are those of functionals that match molecular beams, one of them RPBE), the mean absolute error was 0.41 eV (46% of the mean size) in rev-vdW-DF2, 0.50 (55%) in r²SCAN+rVV10, 0.35 (39%) in optB88-vdW and 0.16 (18%) in RPBE. On average rev-vdW-DF2 put the 7 from the gas 0.56 eV (77%) too low, the 5 splittings on the surface 0.29 eV (31%) too low and the 3 recombinations 0.28 eV (22%) too high. In rev-vdW-DF2, 29 differences between them of over 0.2 eV (0.87 on average) were 58% off, and 86% had the right sign. So rev-vdW-DF2 missed our pass mark (0.2 eV and 25%, with differences under 50% off and 85% right in sign). RPBE met it. Trends between faces are barely tested. No measured case had a halogen, a precursor or a large ligand, or was on Mo or a silicide.", "In all 26 whole reactions that were checked against tabulated enthalpies (of metal halides, carbonyls and RuO₄), all four methods put the way from the gaseous precursor to the film too far uphill, by a mean 1.6 to 1.9 eV a molecule (47% to 57% of the mean size). Their spread doesn't show this error, and how it's shared among the steps is unknown.", "That check is of clean faces. Among spectators only two values were checked, water's binding among O on Ru and CO's barrier to burning among O on Rh (with 0.44 of a layer, against the measured 0.5), and the mean absolute error was 0.18 eV (20% of the mean size) in rev-vdW-DF2, 0.33 (37%) in r²SCAN+rVV10, 0.18 (21%) in optB88-vdW and 0.27 (30%) in RPBE. These are too few for a pass.", "A lower arrangement may exist. A fragment that is no step's reactant has seldom had such a start.", "Of 161 random states and tops on covered faces, a search twice as long from another seed found one lower by over 0.1 eV for 29 (18%), by 1.12 eV at most, and only a higher one for 25. It found one for 1 of the 2 that had none.", "In 14 random cases with no spin in the narrower cells, VASP's r²SCAN+rVV10 gave the saddles' heights over their two ends within 0.008 eV of this program's on average (1.0% of their mean size), and 0.04 eV at worst."], "outcome": "The top is a saddle that was converged on DFT's forces, with a negative curvature along its mode. DFT relaxations from its two sides gave the structures before and after it. Those could stop at 0.05 eV/Å, so either may be a shelf and no true minimum.", "top_above_the_reactants_eV": {"covered": {"r²SCAN+rVV10": 0.74, "RPBE": 0.73}, "clean": {"r²SCAN+rVV10": 0.54, "optB88-vdW": 0.65, "RPBE": 0.35}}, "top_above_the_free_molecule_eV": {"covered": {"r²SCAN+rVV10": -1.17, "optB88-vdW": -1.21, "RPBE": 1.02, "signs": "differ, but only by RPBE's"}, "clean": {"r²SCAN+rVV10": -1.63, "optB88-vdW": -1.34, "RPBE": 1.03}}, "rise_of_the_top_from_the_clean_face_eV": {"r²SCAN+rVV10": 0.46, "optB88-vdW": 0.13, "RPBE": -0.01, "signs": "too near zero to tell"}, "rates": {"about": "By transition-state theory, at kT/h over the highest in free energy of the top and the two sides, with no tunnelling, diffusion or count of equivalent paths. Where two fragments meet, a constant is per site, and is to be multiplied by both coverages. The adsorbate's atoms vibrate harmonically on a rigid slab, with imaginary modes and those under 50 cm⁻¹ raised to that, which understates the entropy of what is loosely bound. They leave out the layer's own vibrations and the entropy of its arrangements. The products apart have no energy here, so no rise to them is counted.", "°C": [200, 300, 400], "forward": {"rev-vdW-DF2_zero_point_change_to_the_top_eV": -0.04, "rev-vdW-DF2_prefactor_over_the_top_at_300_°C_per_s": "2.2e+13", "log10_rate_constant_per_s": {"rev-vdW-DF2": [3.5, 5.3, 6.5], "r²SCAN+rVV10": [5.9, 7.2, 8.2], "optB88-vdW": [3.4, 5.2, 6.5], "RPBE": [6.0, 7.3, 8.2], "range": [2.6, 2.1, 1.7], "range_without_RPBE": [2.5, 2.0, 1.7]}}, "from_the_gas": {"about": "Of an ideal gas that is trapped at every collision, and then either leaves or takes this step, on 15 sites a nm².", "collisions_per_site_and_s_at_10_Pa": [5000.0, 4600.0, 4200.0], "log10_chance_per_collision": {"rev-vdW-DF2": [0.0, 0.0, 0.0], "r²SCAN+rVV10": [0.0, 0.0, 0.0], "optB88-vdW": [0.0, 0.0, 0.0], "RPBE": [-16.9, -15.0, -13.5], "range": [16.9, 15.0, 13.5], "range_without_RPBE": [0.0, 0.0, 0.0]}}}, "in_rev-vdW-DF2": {"apart": {"Co(acac)2*": "Co to 1 Si; O to 1 Si (×2)"}, "along_the_path": {"before": {"eV_against_the_top_on_the_structures_mesh": -0.43, "parting_Co1–O7_Å": 2.05, "bonded": "Co to 1 Si; O to 1 Si (×2)"}, "top": {"eV_against_the_top_on_the_structures_mesh": 0.0, "parting_Co1–O7_Å": 2.19, "bonded": "Co to 2 Si; O to 1 Si (×2)"}, "after": {"eV_against_the_top_on_the_structures_mesh": -1.14, "parting_Co1–O7_Å": 3.83, "bonded": "Co to 4 Si; O to 1 Si (×3)"}}, "at_the_top": {"bonds_to_the_slab_Å": {"Co1–Si(l)": [2.19, 2.8], "O7–Si(l)": [1.78], "O15–Si(l)": [1.74]}, "own_bonds_Å": {"C2–C6": 1.49, "Co1–O7": 2.19, "C6–O7": 1.35, "C6–C8": 1.39, "C8–C10": 1.39, "C10–C11": 1.49, "C10–O15": 1.35, "C16–C20": 1.5, "Co1–O21": 1.87, "C20–O21": 1.29, "C20–C22": 1.4, "C22–C24": 1.4, "C24–C25": 1.5, "Co1–O29": 1.89, "C24–O29": 1.28}, "bader_charge_e": -1.24, "bader_charges_e": {"Co1": 0.66, "C2": 0.02, "C6": 0.55, "O7": -1.32, "C8": 0.0, "C10": 0.56, "C11": 0.02, "O15": -1.36, "C16": 0.01, "C20": 0.71, "O21": -1.09, "C22": -0.05, "C24": 0.74, "C25": 0.02, "O29": -1.09}, "work_function_eV": {"the_layer_alone": 5.13, "with_it": 3.73}, "moment_of_the_cell_μB": 1.26, "wavenumbers_cm-1": "40i 35 51 57 62 79 88 89 97 119 121 131 145 152 162 166 175 197 216 234 242 265 273 312 356 374 420 423 431 473 509 530 581 597 607 638 662 768 817 878 909 930 933 978 990 997 998 1005 1006 1010 1013 1127 1174 1216 1264 1270 1331 1339 1344 1348 1354 1366 1403 1406 1410 1417 1418 1422 1431 1442 1501 1509 1511 2859 2883 2923 2944 2954 2959 2995 3002 3038 3039 3044 3048 3096 3111", "structure_Å": "Co1 0.00 0.00 4.10; C2 3.86 -0.70 5.63; H3 3.78 0.38 5.80; H4 4.68 -0.85 4.89; H5 4.15 -1.20 6.56; C6 2.58 -1.24 5.09; O7 2.10 -0.60 3.99; C8 1.90 -2.31 5.65; H9 2.37 -2.77 6.52; C10 0.69 -2.88 5.25; C11 0.07 -4.06 5.90; H12 -0.97 -3.83 6.21; H13 0.65 -4.39 6.77; H14 0.00 -4.89 5.18; O15 -0.05 -2.32 4.26; C16 -3.66 0.78 5.93; H17 -3.98 -0.27 6.01; H18 -4.20 1.22 5.07; H19 -3.94 1.32 6.84; C20 -2.18 0.84 5.66; O21 -1.77 0.06 4.72; C22 -1.36 1.70 6.41; H23 -1.84 2.34 7.14; C24 0.04 1.71 6.34; C25 0.84 2.63 7.21; H26 0.22 3.15 7.95; H27 1.63 2.06 7.73; H28 1.35 3.38 6.58; O29 0.73 0.97 5.55; Si(l) -1.31 -0.50 1.68; Si(l) -0.18 1.50 2.52; Si(l) 2.92 -0.50 2.41; Si(l) -0.18 -2.43 2.53"}}, "notes": ["Each method takes the free molecule at its own lowest spin, with 1 unpaired electron in rev-vdW-DF2, but 3 in r²SCAN+rVV10. On the surface they all began from rev-vdW-DF2's spin, so one that favours another may bind it too weakly, by up to several tenths of an eV.", "In RPBE the reactant lies above the free molecule at this structure, so barriers and rates from that state mean little there."], "doubts": ["Some of these results are doubtful; see the notes after them."], "notes_on_the_results": {"doubts": ["The top has a moment in r²SCAN+rVV10 that differs from rev-vdW-DF2's by over 2 μB, so that energy may include the slab's own magnetism.", "The top had the program's warning on its electronic state: lower energy magnetic state."]}, "run_times": ["a search for a fragment's layers with the learned potential PET-MAD (179 atoms): 16,302 s on 16 vCPUs (Intel Xeon).", "anneals by molecular dynamics, and relaxations with a learned potential, and not DFT (168 atoms): 153 s on one shared H100.", "relaxations with a learned potential, and not DFT (168 atoms): 1 s on one shared H100.", "rev-vdW-DF2 relaxation of a slab in our DFT code, 2 runs (168 atoms): 102 to 139 s each on 16 vCPUs (AMD EPYC).", "rev-vdW-DF2 single point on a slab in our DFT code, with a search for lower electronic states, 3 runs (168 atoms): 45 to 819 s each on 16 vCPUs (AMD EPYC, Intel Xeon).", "a search for a fragment's poses with the learned potential PET-MAD (197 atoms): 5,212 s on 16 vCPUs (Intel Xeon).", "a search for a step's saddles with the learned potential PET-MAD (197 atoms): 11,759 s on 16 vCPUs (AMD EPYC).", "rev-vdW-DF2 search for a saddle and its ends in our DFT code, with the learned potential PET-MAD choosing the steps (197 atoms): 38,541 s on 16 vCPUs (Intel Xeon).", "r²SCAN+rVV10 single point on a slab in our DFT code, with a search for lower electronic states (168 atoms): 731 s on 16 vCPUs (Intel Xeon).", "optB88-vdW single point on a slab in our DFT code, with a search for lower electronic states (168 atoms): 122 s on 16 vCPUs (AMD EPYC).", "RPBE single point on a slab in our DFT code, with a search for lower electronic states (168 atoms): 120 s on 16 vCPUs (AMD EPYC).", "rev-vdW-DF2 single point on a slab in our DFT code, with a search for lower electronic states (197 atoms): 569 s on 32 vCPUs (AMD EPYC).", "r²SCAN+rVV10 single point on a slab in our DFT code, with a search for lower electronic states (197 atoms): 2,459 s on 32 vCPUs (Intel Xeon).", "optB88-vdW single point on a slab in our DFT code, with a search for lower electronic states (197 atoms): 781 s on 32 vCPUs (Intel Xeon).", "RPBE single point on a slab in our DFT code, with a search for lower electronic states (197 atoms): 414 s on 32 vCPUs (AMD EPYC).", "rev-vdW-DF2 force constants of an adsorbate by finite differences in our DFT code, 5 runs (197 atoms): 2,418 to 5,253 s each on 16 vCPUs (AMD EPYC, Intel Xeon)."]}